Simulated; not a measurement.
{"formula": "MgB3O3(OH)5·5H2O", "space_group": "P-1", "property": "relaxed structure and formation energy", "method": {"name": "r²SCAN+rVV10", "program": "dft", "known_error": "On molecular and organic crystals with hydrogen in our tests, none with a Hubbard U, it put 14 formation energies 0.1 eV per atom below their measured enthalpies, and made volumes 5% too small, on average. Its competing phases and elements may have used any of our builds. Put on one zero, their energies agreed within 0.13 meV per atom in nine of ten, but about one magnetic run in fifty ended in another state."}, "notes": ["A learned potential took the relaxation's first steps, and DFT finished it. No distortion of lower symmetry was looked for, except any that an order of spins or orbitals brings, so the crystal may be unstable against one.", "The hull is built from a list of measured and predicted phases of these elements, in the same method. Most of those were relaxed by a learned potential and then loosely by DFT, which in a few left the potential's cell as it was.", "The formation energy leaves out zero-point energy, which matters with so much hydrogen.", "A label such as H1 counts that element's sites, in the structure's order.", "The formation energy is relative to hcp Mg, H₂ molecules, α-rhombohedral B and O₂ molecules.", "The gap in r²SCAN+rVV10 is typically 20 to 30% too narrow, by our tests."], "caution": "Some of these results are doubtful; see the notes after them.", "values": {"formation_energy_eV_per_atom": -1.586, "energy_above_hull_meV_per_atom": 0, "cohesive_energy_eV_per_atom": 4.49, "band_gap_eV": 5.73, "gap_is_direct": false, "least_direct_gap_eV": 5.86, "density_g_per_cm3": 1.94, "volume_Å3_per_atom": 7.5, "magnetic_order": "none", "dimensions_of_bonding": 1, "is_polar": false, "nearest_neighbours_Å": {"H–O": 0.97, "B–O": 1.36, "Mg–O": 2.01}, "neighbours": {"Mg": "6 O at 2.01 to 2.13 Å [MgO₆ octahedron, angles 85 to 96°]", "H1, H3, H12, H14 and H15": "1 O at 0.98 to 0.99 Å, facing 1 O at 1.68 to 1.73 Å (O–H···O 160 to 178°)", "H2, H4, H5, H8, H9, H10, H11 and H13": "1 O at 0.98 to 0.99 Å, facing 1 O at 1.75 to 1.95 Å (O–H···O 152 to 175°)", "H6": "1 O at 0.97 Å, facing 1 O at 2.08 Å (O–H···O 154°)", "H7": "1 O at 0.97 Å, facing 1 O at 2.30 Å (O–H···O 122°)", "B1": "3 O (1 at 1.36, 1 at 1.37 and 1 at 1.38 Å)", "B2 and B3": "4 O at 1.44 to 1.52 Å", "O1": "2 H at 0.97 and 0.98 Å (107° apart)", "O2, O4, O5 and O9": "2 H at 0.98 to 0.99 Å (105 to 112° apart) and 1 Mg at 2.01 to 2.13 Å", "O3 and O12": "1 H at 0.98 Å, 1 B at 1.45 to 1.49 Å and 1 Mg at 2.06 to 2.09 Å", "O6, O7 and O10": "1 H at 0.97 to 0.99 Å and 1 B at 1.38 to 1.48 Å", "O8, O11 and O13": "2 B at 1.36 to 1.52 Å (122 to 126° apart)"}, "lowest_mixture_of_other_formulas": [{"formula": "MgB2O(OH)6", "space_group": "P4_2/n", "share_of_atoms": 0.5, "formation_energy_eV_per_atom": -1.852, "structure_is_from": "the Materials Project"}, {"formula": "H2O", "space_group": "R-3", "share_of_atoms": 0.281, "formation_energy_eV_per_atom": -1.067, "structure_is_from": "the Materials Project"}, {"formula": "H3BO3", "space_group": "P3_2", "share_of_atoms": 0.219, "formation_energy_eV_per_atom": -1.633, "structure_is_from": "the Materials Project"}], "energy_above_that_mixture_meV_per_atom": -3}, "measured": ["Measured at an unlisted temperature: a = 6.445 Å, b = 8.348 Å, c = 10.607 Å, α = 105.58°, β = 98.85° and γ = 108.98° (Corazza, Acta Crystallographica, Section B, 1974; COD 9007596). The relaxed volume is 4.2% smaller. In the measured cell, the relaxed fractional coordinates put every atom but H within 0.09 Å of its measured place, and every H within 0.34 Å. A measured place of H is often rough, above all where it was found with X-rays, which hardly see H and put it too near the atom that it is bonded to.", "Measured: density 1.85 g/cm³ (kurnakovite, specific gravity of mineral).", "Measured: density 1.86 g/cm³ (kurnakovite)."], "structure": {"cell": {"a": 6.376, "b": 8.246, "c": 10.442, "alpha": 105.74, "beta": 99.14, "gamma": 109.23}, "sites": [["Mg", "2i", 0.1959, 0.3463, 0.2689], ["H", "2i", 0.0292, 0.2969, 0.4659], ["H", "2i", 0.0419, 0.7227, 0.19], ["H", "2i", 0.0818, 0.0179, 0.8743], ["H", "2i", 0.1364, 0.5468, 0.7599], ["H", "2i", 0.1461, 0.9044, 0.4017], ["H", "2i", 0.1737, 0.2508, 0.7664], ["H", "2i", 0.1826, 0.7269, -0.0005], ["H", "2i", 0.1948, 0.0272, 0.1647], ["H", "2i", 0.2294, 0.2285, 0.4788], ["H", "2i", 0.2441, 0.5227, 0.0819], ["H", "2i", 0.2898, 0.3373, 0.0294], ["H", "2i", 0.3176, 0.6882, 0.4536], ["H", "2i", 0.3769, 0.5336, 0.616], ["H", "2i", 0.4053, 0.1216, 0.028], ["H", "2i", 0.4239, 0.7056, 0.3281], ["B", "2i", 0.3063, 0.9833, 0.6027], ["B", "2i", 0.3521, 0.7678, 0.7265], ["B", "2i", 0.4958, 0.8836, 0.1456], ["O", "2i", 0.0491, 0.2897, 0.7427], ["O", "2i", 0.0744, 0.0721, 0.1825], ["O", "2i", 0.1431, 0.6681, 0.7641], ["O", "2i", 0.1937, 0.3327, 0.4697], ["O", "2i", 0.213, 0.3999, 0.0875], ["O", "2i", 0.2434, 0.0151, 0.4826], ["O", "2i", 0.2574, 0.7417, 0.0927], ["O", "2i", 0.2658, 0.809, 0.6001], ["O", "2i", 0.3331, 0.6186, 0.3661], ["O", "2i", 0.3612, 0.1552, 0.9468], ["O", "2i", 0.4063, 0.1318, 0.7217], ["O", "2i", 0.4754, 0.6493, 0.6907], ["O", "2i", 0.4902, 0.0637, 0.1655]], "relaxed_in": "r²SCAN+rVV10", "before_relaxation": {"source": "a calculated one from the Materials Project", "space_group": "P-1", "cell": {"a": 6.488, "b": 8.352, "c": 10.72, "alpha": 106.12, "beta": 99.09, "gamma": 109.51}, "sites": [["Mg", "2i", 0.1989, 0.3471, 0.269], ["H", "2i", 0.0276, 0.2944, 0.4601], ["H", "2i", 0.0502, 0.7279, 0.1948], ["H", "2i", 0.0776, 0.0161, 0.8744], ["H", "2i", 0.1346, 0.5474, 0.7571], ["H", "2i", 0.1444, 0.9035, 0.4066], ["H", "2i", 0.1645, 0.2462, 0.7622], ["H", "2i", 0.1832, 0.7243, 0.0037], ["H", "2i", 0.2002, 0.0306, 0.1649], ["H", "2i", 0.226, 0.2259, 0.4771], ["H", "2i", 0.2481, 0.5217, 0.0834], ["H", "2i", 0.2892, 0.3342, 0.0304], ["H", "2i", 0.3172, 0.6894, 0.453], ["H", "2i", 0.3723, 0.5328, 0.6133], ["H", "2i", 0.4064, 0.1187, 0.0252], ["H", "2i", 0.4255, 0.7075, 0.3299], ["B", "2i", 0.3045, 0.9824, 0.6053], ["B", "2i", 0.3517, 0.7673, 0.7255], ["B", "2i", 0.4973, 0.8846, 0.1468], ["O", "2i", 0.0396, 0.2833, 0.7385], ["O", "2i", 0.0785, 0.0735, 0.1818], ["O", "2i", 0.1427, 0.6689, 0.7621], ["O", "2i", 0.1924, 0.3299, 0.4666], ["O", "2i", 0.2154, 0.3985, 0.0885], ["O", "2i", 0.2394, 0.0143, 0.4884], ["O", "2i", 0.2612, 0.7394, 0.0948], ["O", "2i", 0.2661, 0.8081, 0.6009], ["O", "2i", 0.3345, 0.6204, 0.3668], ["O", "2i", 0.3607, 0.151, 0.9452], ["O", "2i", 0.4044, 0.1307, 0.7234], ["O", "2i", 0.4708, 0.6474, 0.6892], ["O", "2i", 0.4887, 0.0637, 0.1675]]}}, "notes_on_the_results": {"notes": ["Through its 6 O, Mg shares corners with 2 B. Through its 3 O, B1 shares corners with 2 B (B–O–B 122°). Through its 4 O, B2 shares corners with 2 Mg and 2 B (B–O–B 122 to 126°). Through its 4 O, B3 shares corners with 2 B (B–O–B 122 to 126°).", "The strongest bonds, judged by their lengths, form chains and separate H₂O groups, and the shortest contact between those is H–O at 1.69 Å. That joins two of one kind of part, and not parts of different kinds. Between atoms other than H it is O–O at 2.66 Å.", "Learned potentials relaxed some other structures of this formula and put them higher, and DFT didn't calculate them, so one may still be lower. The nearest is in space group P2_1/c, and is estimated to lie about 5 meV per atom higher.", "The relaxed crystal is itself among the listed phases, one from the Materials Project, and the Materials Project or the COD lists a sample in its space group.", "No moments survive from a start with parallel spins.", "The band gap is indirect, from the zone-boundary point k = (0.5, −0.5, 0) to Γ. The least direct gap lies at Γ. Here k is in the reciprocal axes of the conventional cell."]}, "run_times": {"relaxation_and_ground_state": ["The learned potential PET-MAD, first guess at the structure, which DFT may not use (64 atoms): 25 s on 4 vCPUs (Intel Xeon).", "r²SCAN+rVV10 single point (64 atoms, 24 k-points, spin-polarised): 11 s on 16 vCPUs (AMD EPYC).", "r²SCAN+rVV10 relaxation, 2 runs (64 atoms): 18 s (96 k-points, 2 steps) and 30 s (24 k-points, 10 steps) on 16 vCPUs (AMD EPYC).", "r²SCAN+rVV10 single point with band energies, 2 runs (64 atoms, 24 k-points): 14 s (bands at 29 k-points) and 24 s (bands at 90 k-points) on 16 vCPUs (AMD EPYC).", "Together these used 28 vCPU-minutes."]}}